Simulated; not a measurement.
{"fragment": "Al(CH3)3", "formula": "AlC3H9", "covered_by": "iPr-amd*, 2 in the cell, or 1.2 a nm²", "abbreviations": {"iPr-amd": "N,N'-diisopropylacetamidinate, C8H17N2"}, "face": "NiAl(110)", "about": "Part of a network of reactions for the thermal atomic layer deposition of NiAl on itself. The slab was cut from the crystal at rev-vdW-DF2's lattice (a = 2.881 Å), and is 6.2 Å thick, with its lowest 50% of atoms held and Al and Ni outermost. In rev-vdW-DF2 it had the lowest surface energy of 8 endings of 5 low-index faces that aren't polar, each in its smallest cell, at chemical potentials midway between those of the film's equilibria with its two neighbouring solids. In rev-vdW-DF2's tests of this slab with Cl, CO and an adatom, a finer k-mesh than the energies' moved an energy of adsorption by up to 0.02 eV (1.2%), a wider cell (where the site was the same) by 0.01 eV (1.1%), and more held layers by 0.04 eV (2.9%), where the percentages are of those energies' mean size.", "method": "Plane-wave PAW DFT in our DFT code. rev-vdW-DF2 made the structures and vibrations, from starts that learned potentials proposed, and r²SCAN+rVV10, optB88-vdW and RPBE are single points on those structures. optB88-vdW is close kin to rev-vdW-DF2, so their agreement shows little. RPBE has no dispersion, so it binds large fragments too weakly, to the slab and to each other. A star marks what is adsorbed. Energies are electronic, with no zero-point energy unless they say so. PET-MAD ran with D3 dispersion. The slab is Al56Ni56, with its lowest 56 atoms held, in a cell of 1.64 nm² by 27.5 Å, with a dipole correction. Its k-mesh is 2×2 shifted for structures and 3×3 for energies, which are extrapolated from a Gaussian smearing of 0.2 eV. Each energy had a search for lower electronic states. rev-vdW-DF2's also tested for a magnet, and the other methods have spin only where it found one. In a bond or a structure the slab's atoms are marked (s) and the layer's (l), and z is from the slab's highest atom under the layer alone. Atoms count as bonded within 1.22 times the sum of their covalent radii plus 0.1 Å, and hollows of different stacking aren't told apart. Wavenumbers are with the slab held still, so by the reduced mass the stretch of a bond to one of its atoms is too low, by up to about half where that atom is much the lighter. The layer is held still too, so the stretch of a heavy atom's bond to one of its light atoms can be several times too low. The layer's copies are spectators, and whatever the equation names is added to them. Every structure has that same count, which stay whole on the slab but are arranged anew, and its energy is taken against the layer alone, as its own search arranged it, which needn't be the lowest way. What is added can squeeze the spectators into the rest of a small cell, which can cost more than on a wide face at this coverage. Only a metal atom that is added, bare or in a complex, may bond to spectators, and not if one of its ligands is their like. Any other bond to one counts as another species, and so as another step. Whether such a layer would form, or last at a process's temperature, isn't tested here.", "the_layer_alone_in_rev-vdW-DF2": {"copies_by_their_bonds": {"N to 1 Al (×2)": 2}}, "known_errors": ["Against 9 binding energies of H, O and small molecules on Ru, Rh and Ir, derived from measurements, the mean absolute error was 0.33 eV (29% of the mean size) in rev-vdW-DF2, 0.49 (43%) in r²SCAN+rVV10, 0.33 (29%) in optB88-vdW and 0.29 (25%) in RPBE. In rev-vdW-DF2, all of them were too strong. RPBE's error is mostly that of NH₃ and two alkanes, which it binds too weakly or not at all. In rev-vdW-DF2, 7 differences between them of over 0.2 eV (0.61 on average) were 25% off, and 100% had the right sign. So rev-vdW-DF2 missed our pass mark (0.2 eV and 25%, with differences under 50% off and 85% right in sign). Trends between faces are barely tested. No measured case had a halogen, a precursor or a large ligand, or was on Mo or a compound.", "In all 26 whole reactions that were checked against tabulated enthalpies (of metal halides, carbonyls and RuO₄), all four methods put the way from the gaseous precursor to the film too far uphill, by a mean 1.6 to 1.9 eV a molecule (47% to 57% of the mean size). Their spread doesn't show this error, and how it's shared among the steps is unknown.", "That check is of clean faces. Among spectators only two values were checked, water's binding among O on Ru and CO's barrier to burning among O on Rh (with 0.44 of a layer, against the measured 0.5), and the mean absolute error was 0.18 eV (20% of the mean size) in rev-vdW-DF2, 0.33 (37%) in r²SCAN+rVV10, 0.18 (21%) in optB88-vdW and 0.27 (30%) in RPBE. These are too few for a pass.", "A lower arrangement may exist. A fragment that is no step's reactant has seldom had such a start.", "Of 161 random states and tops on covered faces, a search twice as long from another seed found one lower by over 0.1 eV for 29 (18%), by 1.12 eV at most, and only a higher one for 25. It found one for 1 of the 2 that had none.", "In 14 random cases with no spin in the narrower cells, VASP's r²SCAN+rVV10 gave the saddles' heights over their two ends within 0.008 eV of this program's on average (1.0% of their mean size), and 0.04 eV at worst."], "search": "The learned potential PET-MAD relaxed 56 starts, and then 48 changes to the lowest. The starts brought the free molecule down onto the layer or into a hole in it, or took its poses from the clean face, so a lower form may lie behind a barrier. Another learned potential relaxed the lowest again. DFT relaxed 5 of the proposed structures.", "reaction": "Al(CH3)3(g) → Al(CH3)3*", "its_energy_eV": {"covered": {"rev-vdW-DF2": -0.52, "r²SCAN+rVV10": -0.75, "optB88-vdW": -0.61, "RPBE": 1.22, "range": "1.97 eV, 254% of their mean size (0.23 eV without RPBE)", "signs": "differ, but only by RPBE's"}, "clean": {"rev-vdW-DF2": -0.91, "r²SCAN+rVV10": -1.08, "optB88-vdW": -0.93, "RPBE": 0.05}}, "rise_from_the_clean_face_eV": {"rev-vdW-DF2": 0.39, "r²SCAN+rVV10": 0.33, "optB88-vdW": 0.32, "RPBE": 1.17, "range": "0.85 eV, 154% of their mean size (0.07 eV without RPBE)", "signs": "agree"}, "entrance": "PET-MAD pressed the molecule through the layer onto the slab and lifted it off in several ways, and DFT relaxed only the highest point of the lowest one or two, with the height of its centre held and springs that keep its bonds from stretching far, which can raise it. A point whose layer then moved by over 0.8 Å is passed over, so the easiest way in may be lower. It lay 4.5 Å from the slab, and at -0.33 eV against the free molecule in rev-vdW-DF2. So no clear barrier over the gas was seen, but the potential may hide one further in. The layer moved by up to 0.6 Å in that relaxation, so a point further in may lie higher.", "in_rev-vdW-DF2": {"bonded": "Al to 1 Al and 1 Ni; C to 1 Al", "bonded_on_the_clean_face": "Al to 2 Al and 2 Ni; C to 1 Al", "bonds_to_the_slab_Å": {"Al1–Ni(s)": [2.49], "Al1–Al(s)": [2.75], "C10–Al(s)": [2.26]}, "own_bonds_Å": {"Al1–C2": 1.99, "Al1–C6": 2.01, "Al1–C10": 2.19}, "bader_charge_e": -0.18, "bader_charges_e": {"Al1": 2.15, "C2": -0.67, "C6": -0.68, "C10": -0.85}, "work_function_eV": {"the_layer_alone": 3.48, "with_it": 3.55}, "wavenumbers_cm-1": "71 91 98 116 137 146 169 186 193 211 227 265 375 523 542 568 602 622 664 674 703 1148 1152 1168 1372 1386 1389 1395 1400 1410 2884 2888 2905 2944 2957 2975 2990 3001 3005", "to_the_nearest_spectators_Å": ["H5–H(l) 2.14", "Al1–H(l) 3.06"], "structure_Å": "Al1 0.00 0.00 2.01; C2 0.11 -1.66 3.10; H3 -0.59 -2.44 2.76; H4 -0.13 -1.42 4.16; H5 1.13 -2.08 3.09; C6 0.83 1.58 2.92; H7 0.35 2.54 2.65; H8 1.91 1.69 2.72; H9 0.70 1.46 4.02; C10 -2.14 0.39 2.25; H11 -1.74 0.83 3.19; H12 -2.57 -0.60 2.48; H13 -2.97 1.07 2.00; Al(s) -1.82 0.55 0.02; Ni(s) 0.53 -0.33 -0.40; H(l) 1.31 -4.21 3.24; H(l) 3.00 -0.50 2.38"}, "notes": ["Some of the clean face's values are from a cell of another width."], "run_times": ["a search for a fragment's layers with the learned potential PET-MAD (274 atoms): 4,321 s on 16 vCPUs (AMD EPYC).", "anneals by molecular dynamics, and relaxations with a learned potential, and not DFT (166 atoms): 145 s on one shared H100.", "relaxations with a learned potential, and not DFT, 2 runs (166 to 179 atoms): 2 to 3 s each on one shared H100.", "rev-vdW-DF2 relaxation of a slab in our DFT code, 9 runs (166 to 179 atoms): 204 to 1,444 s each on 16 vCPUs (AMD EPYC, Intel Xeon).", "rev-vdW-DF2 single point on a slab in our DFT code, with a search for lower electronic states, 5 runs (166 to 179 atoms): 94 to 842 s each on 16 vCPUs (AMD EPYC, Intel Xeon).", "a search for a fragment's poses with the learned potential PET-MAD (125 atoms): 1,481 s on 16 vCPUs (Intel Xeon).", "a search for a fragment's poses among spectators with the learned potential PET-MAD (179 atoms): 1,884 s on 16 vCPUs (Intel Xeon).", "r²SCAN+rVV10 single point on a slab in our DFT code, with a search for lower electronic states, 3 runs (166 to 179 atoms): 382 to 1,649 s each on 16 vCPUs (AMD EPYC, Intel Xeon).", "optB88-vdW single point on a slab in our DFT code, with a search for lower electronic states, 3 runs (166 to 179 atoms): 86 to 209 s each on 16 vCPUs (AMD EPYC, Intel Xeon).", "RPBE single point on a slab in our DFT code, with a search for lower electronic states, 3 runs (166 to 179 atoms): 63 to 164 s each on 16 vCPUs (AMD EPYC, Intel Xeon).", "rev-vdW-DF2 force constants of an adsorbate by finite differences in our DFT code, 3 runs (179 atoms): 1,494 to 2,984 s each on 16 vCPUs (Intel Xeon).", "rev-vdW-DF2 relaxation with a molecule's height held in our DFT code, with the learned potential PET-MAD choosing the steps, 2 runs (179 atoms): 907 to 1,507 s each on 16 vCPUs (Intel Xeon)."]}